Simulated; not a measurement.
{"formula": "Rb3LiZn2F8", "space_group": "P-3m1", "property": "orbital make-up of the electronic states", "method": {"name": "r²SCAN, with Löwdin's projections of the states", "program": "our DFT code", "known_error": "In our tests on 61 crystals, our DFT code and VASP agreed within 0.05 eV on a centre and 1 point on a share nine times in ten, but another choice of orbitals often changes a share by 10 to 60% of itself, and typically moves a centre by 0.1 eV, or by 0.3 for an early metal's d and 0.7 for a metal's p."}, "notes": ["Our DFT code projects the states on free atoms' orbitals, made orthogonal by Löwdin's method, and our own script averages over energy, so counts and shares are approximate.", "A shell's centre is the mean energy of the middle 80% of its filled states, over all its element's atoms, and its marks are the means around their 10% and 90% points. Its count includes its share of the bonds, so a formally empty shell has one too.", "What a shell has below the lowest energy that is counted, as in the 2s bands of N, O and F, is left out, so its count can be short.", "In our tests against measurement (in arXiv:1505.05245 and arXiv:2007.11150), r²SCAN put the d states of Zn and Cd 1.6 to 3.2 eV too high.", "Energies are from the valence-band top, and states are counted down to −12 eV, or −17 for Rb 4p and Zn 3d. A shell may have gaps between its marks, so its centre is a mean and needn't be a level. Weight in a distant band can pull a mark far out, and the centre too.", "The shares of the highest filled and the lowest empty state are means over any states that are degenerate with them. Those within 0.3 eV can differ, since a flatter band nearby can outweigh that state.", "These states are calculated without spin–orbit coupling, which would split Rb 4p.", "The remaining notes are on the crystal's structure and ground state.", "The gap of a halide in r²SCAN is typically 25 to 35% too narrow, by our tests."], "caution": "Some of these results are doubtful; see the notes after them.", "structure": {"cell": {"a": 5.837, "c": 7.706}, "sites": [["Rb", "1a", 0, 0, 0], ["Rb", "2d", "1/3", "2/3", 0.359], ["Li", "1b", 0, 0, 0.5], ["Zn", "2d", "1/3", "2/3", 0.7769], ["F", "2d", "1/3", "2/3", 0.0168], ["F", "6i", 0.1631, 0.8369, 0.6686]], "relaxed_in": "r²SCAN", "starting_structure": "a calculated one from the Alexandria database"}, "values": {"filled_shells": {"Rb 4p": {"electrons_per_atom": 6.0, "centre_eV": -7.26, "lower_mark_eV": -7.6, "upper_mark_eV": -6.8}, "Zn 3d": {"electrons_per_atom": 9.9, "centre_eV": -2.74, "lower_mark_eV": -3.8, "upper_mark_eV": -0.3}, "F 2p": {"electrons_per_atom": 5.8, "centre_eV": -1.47, "lower_mark_eV": -3.6, "upper_mark_eV": -0.2}}, "shares_within_0.3_eV_of_the_valence_band_top_percent": {"F 2p": 71, "Zn 3d": 28, "the rest": 1}, "shares_within_0.3_eV_of_the_conduction_band_bottom_percent": {"F 2p": 7, "the rest": 93}, "shares_of_the_highest_filled_state_percent": {"F 2p": 75, "Zn 3d": 24, "the rest": 1}, "shares_of_the_lowest_empty_state_percent": {"F 2p": 6, "the rest": 94}}, "ground_state": {"method": "r²SCAN", "program": "our DFT code", "energy_above_hull_meV_per_atom": 83, "magnetic_order": "none"}, "notes_on_the_results": {"notes": ["The highest energy at which Rb 4p holds most of the states is −6.89 eV, and the next band begins 2.90 eV above that.", "The rest of the states lies in shells that aren't named, such as most elements' outer s, or in no orbital, as between the atoms. At the conduction-band bottom it is so large that the named shells are a poor description. Most metals' empty p shells aren't projected on, so their neighbours' counts and shares take in part of that weight."]}, "run_times": {"this_property": ["Our DFT code, r²SCAN single point with density of states (14 atoms, 100 k-points, 968-point k-mesh for the density of states): 18 s on 16 vCPUs (Intel Xeon)."]}}